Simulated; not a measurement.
{"formula": "Sr2Mg4SnGe3", "space_group": "P-4m2", "property": "Mössbauer parameters", "of": {"nucleus": "119Sn"}, "method": {"name": "r²SCAN", "program": "dft", "known_error": "In our tests its isomer shifts missed 27 measured ones by 0.12 mm/s on average, and its splittings were typically a quarter off, and too large for tin(II)."}, "notes": ["The parameters are for atoms at rest. Velocities are for the γ ray of 23.87 keV. The splitting has the sign of eQVzz, for the excited level's tabulated quadrupole moment Q of −132 mb (Stone, IAEA, INDC(NDS)-0833, 2021).", "The isomer shift is against CaSnO₃ or SnO₂, from the density at the nucleus by a straight line that is fitted to the measured shifts of 27 sites. How well it ranks similar crystals hasn't been tested.", "Spin–orbit coupling is left out, which can move the gradients at and beside Sn. In our tests it moved some heavy elements' by next to nothing, and Bi's in Bi₂Se₃ by over half."], "structure": {"cell": {"a": 4.606, "c": 11.504}, "sites": [["Sr", "2g", 0, 0.5, 0.247], ["Mg", "1a", 0, 0, 0], ["Mg", "1b", 0.5, 0.5, 0], ["Mg", "2g", 0, 0.5, 0.6426], ["Sn", "1c", 0.5, 0.5, 0.5], ["Ge", "1d", 0, 0, 0.5], ["Ge", "2g", 0, 0.5, 0.8675]], "relaxed_in": "r²SCAN", "starting_structure": "a calculated one from the Alexandria database"}, "values": {"sites": {"Sn": {"isomer_shift_mm_per_s": 2.17, "quadrupole_splitting_mm_per_s": 2.02, "Vzz_1e21_V_per_m2": -24.4, "asymmetry": 0, "Vzz_axis": "along c"}}}, "ground_state": {"method": "r²SCAN", "program": "dft", "energy_above_hull_meV_per_atom": 44, "magnetic_order": "none"}, "notes_on_the_results": {"notes": ["By Löwdin's projections, Sn's valence shell holds 1.57 s and 3.29 p electrons, of which the p orbital along the axis of Vzz holds 1.38 electrons, and the two across it 0.96 each on average. These counts move charge from anions to cations, so they compare only between sites with like neighbours, and to about 0.03 electron. In our tests such counts followed large changes of a gradient, but not always those of about 10%. In a few test crystals an s electron was worth about +3.6 mm/s of shift, and a p electron −0.4."]}, "run_times": {"this_property": ["r²SCAN single point with electric field gradients, 2 runs (10 atoms): 17 s (768 k-points) and 22 s (1,620 k-points) on 16 vCPUs (AMD EPYC).", "r²SCAN single point (10 atoms, 384 k-points): 35 s on 4 vCPUs (AMD EPYC).", "Together these used 13 vCPU-minutes."]}}